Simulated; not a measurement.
{"formula": "C14H16N2O8Zn", "space_group": "P-1", "property": "Seebeck coefficient against doping and temperature", "of": {"carriers": "electrons"}, "method": {"name": "Boltzmann equation at a constant relaxation time, on HSE06's bands with spin–orbit coupling, as our own script fitted them to its levels and r²SCAN's", "program": "The DFT code and BoltzTraP2 26.3.1", "known_error": "In our only tests with gaps over 1 eV in r²SCAN, on three oxides and TiCoSb, whose gaps reach 2.2 eV, it fell short of all 14 measured coefficients, typically by a third. Our checks add no k-points between the lines that a note describes, so a value can occasionally be off by several times what they show, above all where many bands cross near an edge, as in a supercell."}, "notes": ["Each mass is that of one parabolic band with as many electrons and the same conductivity or Seebeck coefficient.", "While one sign of carrier conducts, the coefficient depends on how the relaxation time changes with energy, and not on its length. The second set of values has scattering in proportion to the density of states, which in doped crystals missed measurements by more, nearly always falling short, and sometimes had the wrong sign.", "The highest power factor is sought among the dopings of 10¹⁷ to 10²¹ per cm³ that give the coefficient the carriers' own sign, and leave the Fermi level within 0.5 eV of the gap.", "Doping only moves the Fermi level in the static crystal's bands, which is crude at 10²¹ per cm³. Phonon drag and polarons are left out, and whether the crystal can be so doped or so heated isn't calculated.", "The remaining notes are on the crystal's structure and ground state.", "The gap in r²SCAN+rVV10 is typically 20 to 30% too narrow, by our tests."], "caution": "Some of these results are doubtful; see the notes after them.", "values": {"net_doping_per_cm3": [1e+18, 1e+19, 1e+20, 1e+21], "seebeck_coefficient_microvolt_per_K": {"300 K": [-618, -420, -224, -48], "600 K": [-676, -478, -280, -84], "900 K": [-703, -504, -306, -103]}, "seebeck_coefficient_with_scattering_by_density_of_states_microvolt_per_K": {"300 K": [-592, -394, -201, -35], "600 K": [-658, -460, -263, -78], "900 K": [-692, -493, -295, -98]}, "seebeck_coefficient_by_axis_microvolt_per_K": {"best conducting": {"300 K": [-623, -425, -229, -64], "600 K": [-688, -490, -292, -98], "900 K": [-714, -516, -317, -113]}, "second": {"300 K": [-614, -415, -218, -23], "600 K": [-660, -461, -262, -57], "900 K": [-684, -486, -287, -83]}, "third": {"300 K": [-582, -384, -191, null], "600 K": [null, null, null, null], "900 K": [null, null, null, null]}}, "conductivity_over_relaxation_time_1e18_per_ohm_m_s": {"300 K": [0.014, 0.14, 1.4, 10], "600 K": [0.011, 0.11, 1.1, 8.7], "900 K": [0.0094, 0.094, 0.92, 7.4]}, "conductivity_over_relaxation_time_by_axis_1e18_per_ohm_m_s": {"best conducting": {"300 K": [0.023, 0.23, 2.2, 19], "600 K": [0.02, 0.2, 2.0, 17], "900 K": [0.017, 0.17, 1.7, 15]}, "second": {"300 K": [0.019, 0.19, 1.8, 11], "600 K": [0.014, 0.14, 1.3, 8.8], "900 K": [0.011, 0.11, 1.0, 7.2]}, "third": {"300 K": [0.00057, 0.0056, 0.05, null], "600 K": [null, null, null, null], "900 K": [null, null, null, null]}}, "fermi_level_above_the_conduction_band_bottom_eV": {"300 K": [-0.13, -0.07, 0.0, 0.12], "600 K": [-0.31, -0.19, -0.06, 0.11], "900 K": [-0.5, -0.32, -0.14, 0.09]}, "conductivity_mass_in_electron_masses": {"300 K": [2.0, 2.0, 2.1, 2.8], "600 K": [2.5, 2.5, 2.5, 3.2], "900 K": [3.0, 3.0, 3.1, 3.8]}, "seebeck_mass_in_electron_masses": {"300 K": [2.6, 2.6, 2.5, 1.6], "600 K": [2.1, 2.1, 2.0, 1.5], "900 K": [1.7, 1.7, 1.6, 1.2]}, "highest_power_factor_over_relaxation_time_1e10_W_per_m_K2_s": {"300 K": 7.3, "600 K": 11, "900 K": 12}, "doping_at_that_power_factor_per_cm3": {"300 K": 2e+20, "600 K": 3e+20, "900 K": 4e+20}, "seebeck_coefficient_at_that_power_factor_microvolt_per_K": {"300 K": -173, "600 K": -184, "900 K": -192}, "gap_of_these_bands_eV": 2.87}, "structure": {"cell": {"a": 5.315, "b": 7.014, "c": 9.787, "alpha": 88.05, "beta": 84.94, "gamma": 74.6}, "sites": [["N", "2i", 0.1411, 0.3222, 0.8315], ["H", "2i", 0.18, 0.8236, 0.4227], ["H", "2i", 0.2539, 0.0479, 0.4398], ["H", "2i", 0.2321, 0.5271, 0.098], ["H", "2i", 0.3473, 0.3842, 0.327], ["H", "2i", 0.3564, 0.794, 0.8485], ["H", "2i", 0.4363, 0.3058, 0.5163], ["H", "2i", 0.5134, 0.7945, 0.9825], ["H", "2i", 0.5146, 0.1797, 0.7547], ["Zn", "1a", 0, 0, 0], ["C", "2i", 0.0322, 0.4687, 0.57], ["C", "2i", 0.0403, 0.944, 0.6955], ["C", "2i", 0.09, 0.9816, 0.4351], ["C", "2i", 0.0959, 0.5539, 0.1883], ["C", "2i", 0.1528, 0.4797, 0.3169], ["C", "2i", 0.2803, 0.3504, 0.5972], ["C", "2i", 0.331, 0.2786, 0.7273], ["O", "2i", 0.1042, 1.0025, 0.1943], ["O", "2i", 0.1836, 0.2372, 0.9523], ["O", "2i", 0.2728, 0.8404, 0.6887], ["O", "2i", 0.3487, 0.782, 0.9503]], "relaxed_in": "r²SCAN+rVV10", "starting_structure": "a measured one from the Crystallography Open Database"}, "ground_state": {"method": "r²SCAN+rVV10", "program": "dft", "energy_above_hull_meV_per_atom": 235, "magnetic_order": "none"}, "notes_on_the_results": {"notes": ["The bands are r²SCAN's, corrected by a fit to HSE06's own levels at 52 k-points. Near the edges the fit misses a point that is left out of it by about 8 meV, on average.", "The bands have a gap of 2.87 eV, against a gap of 2.05 eV in r²SCAN with spin–orbit coupling.", "Within 0.3 eV of their bottom, the conduction bands have minima at the zone-boundary point k = (0.5, 0, 0.5) (one valley). Here k is in the reciprocal axes of the conventional cell. Valleys with a barrier of under 15 meV between them count as one. Where two bands cross, the interpolation can make the crossing look like a valley.", "The sums count the calculated bands' states within 1.2 eV of the band edges, with BoltzTraP2's limit on the Fermi function's argument (fd._FD_XMAX) set to 60. For the second set, our script finds the mean squared velocity at each energy in bins of 0.005 meV, on up to eight randomly shifted k-meshes.", "BoltzTraP2 interpolated the bands from 2,164 k-points that symmetry leaves distinct, and misses further points near the edges by about 1 meV. The crystal's lattice planes lie up to 9.7 Å apart, so each k-point near a band edge was put on a line of 12 across the zone, at right angles to those planes. As a check, the sums were repeated with lines of half as many, and with a Fourier series that is smoother from one line to the next, each time with other random shifts. That changes the given tables of Seebeck coefficients and conductivities by 1% or less, with a coefficient's size taken as at least 86 μV/K and at most 500. The values along an axis are null wherever it conducts under 2% as well as the best, since the fit's errors of a few meV can exceed the bands' own dispersion along it.", "The values without an axis are for grains of all orientations side by side. In so low a symmetry the axes are the conductivity's principal ones, which are found anew at each doping and temperature. It can conduct under 5% as well along the third as it does at best, so the coefficient there is of little use.", "The remaining notes are on the crystal's structure and ground state.", "Its volume ends 6% smaller than in the measured structure from which it began. The calculation leaves out thermal and zero-point expansion."]}, "run_times": {"this_property": ["r²SCAN single point, 2 runs (41 atoms): 5 s (30 k-points) and 13 s (126 k-points) on 16 vCPUs (AMD EPYC).", "r²SCAN single point with band energies, 3 runs (41 atoms, 30 k-points): from 9 s (bands at 15 k-points) to 12 s (bands at 115 k-points) on 16 vCPUs (AMD EPYC), summing to 31 s.", "r²SCAN+SOC single point with band energies, 11 runs (41 atoms, 30 k-points): from 17 s (bands at 10 k-points) to 66 s (bands at 88 k-points) on 16 vCPUs (AMD EPYC), summing to 8.8 min.", "Gaussian-process model of a hybrid's correction to the bands, 4 runs: 2 s each on 4 vCPUs (Intel Xeon), summing to 8 s.", "HSE06+SOC single point with band energies, 4 runs (41 atoms, 18 k-points, light settings): from 75 s (bands at 9 k-points) to 85 s (bands at 12 k-points) on 32 vCPUs (AMD EPYC), summing to 5.4 min.", "r²SCAN+SOC single point with band energies, 15 runs (41 atoms, 30 k-points, bands at 106 k-points): 70 s to 4.6 min each on 16 vCPUs (Intel Xeon), summing to 33 min.", "BoltzTraP2, band interpolation and Boltzmann transport, 3 runs (41 atoms, 6 bands): from 25 s (1,648 irreducible k-points) to 38 s (2,164 irreducible k-points) on 4 vCPUs (AMD EPYC), summing to 97 s.", "BoltzTraP2, band interpolation and search for valleys (41 atoms, 6 bands, 580 irreducible k-points): 7 s on 4 vCPUs (AMD EPYC).", "Together these used 14 vCPU-hours."]}}